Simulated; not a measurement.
{"title": "On bare monoclinic HfO₂(-111), Hacac hands one acac to one Hf atom, while the rest of it bonds to an O atom", "sort": "barrier of a ligand's transfer to an oxide", "process": "A model of a step in thermal atomic layer etching. Materials and reagents are varied systematically, so this pair needn't be a known or workable etch.", "equation": "O* + Hacac → O–H* + acac*", "notation": "A star marks what is bound to the surface. Each gas is the one written molecule, though some would condense or form dimers, as those of Al and Ga do strongly. acac is acetylacetonate.", "surface": "bare monoclinic HfO₂(-111). The reacting atom is one of the top Hf atoms, chosen for its low coordination. It starts with 6 O as neighbours. Only paths that hand the ligand to that atom were searched.", "series": [{"series": "On oxides, Hacac hands one acac to a metal atom, while the rest of it bonds to an O atom", "what_changes": "the surface", "here": "bare monoclinic HfO₂(-111)"}, {"series": "On bare monoclinic HfO₂(-111), HL hands one L to one Hf atom, while the rest of it bonds to an O atom", "what_changes": "the ligand L", "here": "acac"}], "method": {"slab": "The slab was cut from the bulk crystal, with 3 trilayers, of which the lowest is held. Its back is bare and relaxed. For this record DFT relaxed all but the 36 held atoms of the slab's 108 (Hf₃₆O₇₂), in a periodic cell of 11.87 by 12.09 Å at 114° (1.31 nm²) that is 27.5 Å high.", "dft": "Plane-wave PAW DFT, with a cutoff of 540 eV (around which the plane waves fade out), the Γ point alone, Gaussian smearing of 0.02 eV and a dipole correction. Each gas is one molecule in a box, at the same cutoff. Structures were converged on r²SCAN+rVV10's own forces, to 0.03 eV/Å unless a doubt says otherwise, by our optimiser, in which a learned potential only chooses the next point. Each energy is then a single point with a search for lower electronic states, magnetic ones included. The values in HSE06-D3(BJ), rev-vdW-DF2, RPBE and ωB97M-V are such single points on r²SCAN+rVV10's structures, and not those methods' own minima or saddles. RPBE has no dispersion term, so can put a state that dispersion binds, as it does a large adsorbed molecule, far too high.", "search": "Paths were searched with the potential PET-MAD (PET-MAD-S 1.6, learned from r²SCAN without spin), with D3(BJ) added. From 16 choices of reacting atoms it relaxed 224 poses with the bonds half made, tried to climb from 32 of them to saddles, and drove the bonds from 20 other starts, and found 29 paths, repeats included. The choices were of these sorts: H goes to a bridging O of the same Hf atom; H goes to a bridging O that isn't bonded to that Hf atom. One of the lowest paths was then tried in DFT. A lower path, or another reaction altogether, may exist. Any barrier between the gas and the path's start wasn't searched for in DFT."}, "known_errors": ["This sort of step hasn't been checked against measurements on surfaces.", "A search with twice the effort and another seed led DFT to a highest saddle or a product over 0.1 eV lower in 8 of 28 repeated cases (by up to 1.19 eV), and to another sort of outcome in 3. On bare oxides alone, it found a lower one in 4 of 7. A finer k-mesh changed 14 cases' energies by 0.003 eV on average (0.4% of their mean size), and by at most 0.01.", "Molecules and crystals passed our check of the changes between like cases, against measured or tabulated enthalpies, which include the vibrations that these energies lack. r²SCAN+rVV10's mean errors, with their shares of the enthalpies' mean size, were 0.17 eV (5%) for 19 sublimations of halides, 0.10 eV (9%) for 13 gaseous dimers and adducts, 0.31 eV (33%) for 9 gas reactions that each exchange two to four F for Cl (half of it from InF₃ alone) and 0.33 eV (35%) for 4 reactions that form gaseous acetylacetonates. In the first two groups its values mostly lie above the enthalpies. On r²SCAN+rVV10's structures the four shares were 4, 8, 50 and 52% in HSE06-D3(BJ); 11, 10, 39 and 46% in rev-vdW-DF2; 43, 42, 41 and 53% in RPBE; 4, 5, 35 and 24% in ωB97M-V.", "Energies are electronic ones, extrapolated to no smearing, with no zero-point, thermal or entropy terms and no spin–orbit coupling. They hold for this slab and coverage, and the slab's size wasn't varied for this case."], "reacting_bonds": {"site_and_mechanism": "H goes to a bridging O of the same Hf atom", "bonds_to_form": ["O110–Hf99", "H109–O106"], "bonds_to_break": ["H109–O116"], "bonds_free_to_break_or_stay": ["O106–Hf99"]}, "outcome": "No barrier was found along this path. DFT followed it downhill to the reacted state. It starts 0.28 eV below the reactants apart, with the gas's nearest atom 2.7 Å from one of the surface's. The gas can also stay whole, as the adsorbed complex, and the barrier from that is unknown.", "values": [{"quantity": "barrier from the path's start to its end", "definition": "No saddle was found, in r²SCAN+rVV10. The other methods didn't test that.", "eV": {"r²SCAN+rVV10": 0.0}}, {"quantity": "adsorption energy", "definition": "The energy of the adsorbed complex less that of the reactants apart. It's negative where the gas binds, before it reacts. Only places near the reacting sites were searched.", "eV": {"r²SCAN+rVV10": -1.78, "HSE06-D3(BJ)": -1.73, "rev-vdW-DF2": -1.45, "RPBE": -0.01, "ωB97M-V": -1.86}, "agreement": "The slab's 4 methods with dispersion agree on the sign, and span 0.41 eV, or 23% of r²SCAN+rVV10's value."}, {"quantity": "reaction energy", "definition": "The energy of the path's end less that of the reactants apart. It's negative where the step releases energy. The product is the minimum in which this path ends, and may not be the lowest.", "eV": {"r²SCAN+rVV10": -2.63, "HSE06-D3(BJ)": -2.63, "rev-vdW-DF2": -2.15, "RPBE": -0.59, "ωB97M-V": -2.8}, "agreement": "The slab's 4 methods with dispersion agree on the sign, and span 0.65 eV, or 25% of r²SCAN+rVV10's value. RPBE, without dispersion, has the same sign as r²SCAN+rVV10."}, {"quantity": "reaction energy once the surface has settled", "definition": "The same equation's energy, with the surface after in the lowest form that a separate search found for the ligand on that atom. It was relaxed by DFT, at a cutoff of 570 eV throughout, and no path to it was calculated. This record's doubts don't cover that form. The surface's own O may have changed sites or bonds in it.", "eV": {"r²SCAN+rVV10": -2.87, "rev-vdW-DF2": -2.39, "RPBE": -0.9, "HSE06-D3(BJ)": -2.82, "ωB97M-V": -3.03}, "agreement": "The slab's 4 methods with dispersion agree on the sign, and span 0.64 eV, or 22% of r²SCAN+rVV10's value. RPBE, without dispersion, has the same sign as r²SCAN+rVV10."}], "states": {"about": "All of these are r²SCAN+rVV10's, unless a key names another method. An atom's number is its place in the cell, and a bonded neighbour is any atom within about 1.3 times the sum of the covalent radii, which at a saddle can be a mere contact. Energies count from the surface before the step, with any arriving gas far away. Stiff vibrations are the harmonic ones above 1300 cm⁻¹, of the atoms around the reacting bonds alone. A slab's gap and edges are those of the whole thin slab at its k-points, surface states and underside included, so they aren't the material's own. Where a molecule has no bound empty level, its LUMO is a state of its box. The dipole is the whole cell's, and is positive where its positive end is on top.", "in_order": [{"state": "the surface before the step", "is": "a minimum", "lengths_Å": {"O106–Hf99": 1.97}, "bonded_neighbours_Å": {"Hf99": "O106 1.97, O75 1.99, O96 2.11, O78 2.24, O102 2.25, O105 2.26", "O106": "Hf82 1.97, Hf99 1.97"}, "bader_charges_e": {"Hf99": 2.69, "O106": -1.25}, "gap_eV": {"r²SCAN+rVV10": 4.56, "HSE06-D3(BJ)": 5.67}, "band_edges_from_the_vacuum_eV": {"r²SCAN+rVV10": {"highest_filled": -6.86, "lowest_empty": -2.3}, "HSE06-D3(BJ)": {"highest_filled": -7.54, "lowest_empty": -1.87}}, "dipole_e_Å": 0.0}, {"state": "the arriving gas", "is": "a molecule of C₅H₈O₂", "lengths_Å": {"H109–O116": 1.03}, "stiff_vibrations_per_cm": [1336, 1555, 1634, 2607], "bonded_neighbours_Å": {"H109": "O116 1.03", "O110": "C111 1.25", "O116": "H109 1.03, C114 1.31"}, "bader_charges_e": {"H109": 0.64, "O110": -1.2, "O116": -1.2}, "homo_lumo_gap_eV": {"r²SCAN+rVV10": 4.08, "HSE06-D3(BJ)": 4.96}}, {"state": "the adsorbed complex", "is": "a minimum off the path, the lowest that was found with the gas whole, which may lie at another site", "energy_eV": -1.78, "lengths_Å": {"H109–O116": 1.02, "O110–Hf89": 2.31, "O116–Hf91": 2.43}, "stiff_vibrations_per_cm": [1492, 1556, 2686], "bonded_neighbours_Å": {"Hf89": "O94 2.07, O78 2.10, O80 2.11, O87 2.15, O102 2.16, O68 2.17, O110 2.31", "Hf91": "O70 2.03, O87 2.09, O103 2.10, O94 2.14, O79 2.20, O101 2.26, O116 2.43", "H109": "O116 1.02", "O110": "C111 1.28, Hf89 2.31", "O116": "H109 1.02, C114 1.33, Hf91 2.43"}, "bader_charges_e": {"Hf89": 2.72, "Hf91": 2.71, "H109": 0.65, "O110": -1.26, "O116": -1.23, "sum over the atoms from the gas": 0.05}, "gap_eV": {"r²SCAN+rVV10": 2.7, "HSE06-D3(BJ)": 3.75}, "dipole_e_Å": 0.87, "other_bonds_since_the_reactants": "Hf89–O110 and Hf91–O116 formed"}, {"state": "the path's start", "is": "no minimum, but the point from which DFT's free relaxation began, as the potential's search placed it", "energy_eV": -0.28, "lengths_Å": {"O110–Hf99": 3.68, "H109–O106": 2.73, "H109–O116": 1.01, "O106–Hf99": 1.97}}, {"state": "the path's end", "is": "a minimum", "energy_eV": -2.63, "lengths_Å": {"O110–Hf99": 2.17, "H109–O106": 0.96, "H109–O116": 2.55, "O106–Hf99": 2.16}, "stiff_vibrations_per_cm": [1418, 1544, 3833], "bonded_neighbours_Å": {"Hf99": "O96 2.03, O75 2.09, O106 2.16, O110 2.17, O78 2.18, O105 2.22, O102 2.29", "O106": "H109 0.96, Hf82 2.08, Hf99 2.16", "H109": "O106 0.96", "O110": "C111 1.27, Hf99 2.17", "O116": "C114 1.28, Hf88 2.16"}, "bader_charges_e": {"Hf99": 2.76, "O106": -1.29, "H109": 0.61, "O110": -1.27, "O116": -1.28, "sum over the atoms from the gas": -0.1}, "gap_eV": {"r²SCAN+rVV10": 3.67, "HSE06-D3(BJ)": 4.66}, "dipole_e_Å": 0.5, "other_bonds_since_the_reactants": "Hf88–O116 formed"}]}, "structures": {"about": "Positions in Å of the reacting groups and the atoms that hold them, with the vacuum along +z. The minima and saddles are r²SCAN+rVV10's. The slab is periodic in its plane, so two bonded atoms may be printed a cell apart.", "the path's start": "O75 -0.28 2.71 12.30; O78 -3.05 3.57 12.63; Hf82 1.40 1.78 13.36; Hf88 2.00 5.68 13.34; O96 0.08 5.15 13.84; Hf99 -1.20 3.47 13.91; O102 -2.40 1.59 14.23; O105 -2.34 5.36 14.33; O106 0.33 2.61 14.79; H109 0.18 3.73 17.28; O110 -1.43 3.60 17.57; C111 -1.45 3.83 18.80; C112 -2.74 3.78 19.57; C113 -0.26 4.15 19.53; C114 0.96 4.22 18.91; C115 2.22 4.55 19.61; O116 1.10 3.97 17.62; H117 -3.05 4.79 19.83; H118 -2.60 3.25 20.52; H119 -3.52 3.30 18.99; H120 -0.32 4.35 20.59; H121 2.91 3.70 19.54; H122 2.05 4.79 20.66; H123 2.71 5.40 19.12", "the path's end": "O75 -0.29 2.54 12.37; O78 -3.01 3.54 12.64; Hf82 1.50 1.69 13.20; Hf88 1.98 5.64 13.48; O96 -0.03 5.08 13.50; Hf99 -1.26 3.52 13.93; O102 -2.39 1.56 14.25; O105 -2.39 5.41 14.24; O106 0.50 2.58 14.78; H109 0.83 3.05 15.55; O110 -1.13 4.03 16.04; C111 -1.34 5.13 16.64; C112 -2.65 5.27 17.36; C113 -0.43 6.21 16.70; C114 0.92 6.31 16.33; C115 1.67 7.51 16.83; O116 1.58 5.49 15.59; H117 -3.41 5.50 16.61; H118 -2.64 6.06 18.11; H119 -2.91 4.31 17.81; H120 -0.77 7.04 17.31; H121 2.74 7.37 16.69; H122 1.46 7.70 17.88; H123 1.35 8.40 16.27"}, "run_times": ["search for a molecule's low forms with the learned potential OrbMol-v2 (15 atoms): 105 s on 8 vCPUs (AMD EPYC).", "search for the step's paths with the learned potential PET-MAD and D3(BJ) (123 atoms): 2,505 s on 16 vCPUs (AMD EPYC).", "r²SCAN+rVV10 relaxation, with the learned potential PET-MAD choosing the steps, 8 runs (108 to 123 atoms): 40 to 160 s each on 16 vCPUs (AMD EPYC).", "r²SCAN+rVV10 single point, with a search for lower electronic states, 10 runs (108 to 123 atoms): 88 to 289 s each on 16 vCPUs (AMD EPYC, Intel Xeon).", "r²SCAN+rVV10 relaxation of a molecule in the DFT code, with the learned potential PET-MAD choosing the steps (15 atoms): 26 s on 8 vCPUs (AMD EPYC).", "r²SCAN+rVV10 single point of a molecule in the DFT code, with a search for lower electronic states, 2 runs (15 atoms): 35 to 48 s each on 8 vCPUs (AMD EPYC).", "r²SCAN+rVV10 search for saddles and their ends in the DFT code, with the learned potential PET-MAD choosing the steps (123 atoms): 1,019 s on 16 vCPUs (Intel Xeon).", "rev-vdW-DF2 single point of a molecule in the DFT code, with a search for lower electronic states, 2 runs (15 atoms): 24 to 30 s each on 8 vCPUs (AMD EPYC).", "RPBE single point of a molecule in the DFT code, with a search for lower electronic states, 2 runs (15 atoms): 13 to 18 s each on 8 vCPUs (AMD EPYC).", "HSE06-D3(BJ) single point of a molecule in the DFT code, with a search for lower electronic states (15 atoms): 35 s on 8 vCPUs (AMD EPYC).", "ωB97M-V single point of a molecule in the DFT code, with a search for lower electronic states (15 atoms): 82 s on 8 vCPUs (AMD EPYC).", "rev-vdW-DF2 single point, with a search for lower electronic states, 3 runs (108 to 123 atoms): 42 to 117 s each on 16 vCPUs (AMD EPYC).", "RPBE single point, with a search for lower electronic states, 3 runs (108 to 123 atoms): 43 to 105 s each on 16 vCPUs (AMD EPYC).", "HSE06-D3(BJ) single point, with a search for lower electronic states, 2 runs (108 atoms): 18 to 19 s each on one H200.", "ωB97M-V single point, with a search for lower electronic states, 3 runs (108 to 123 atoms): 43 to 54 s each on one H200.", "rev-vdW-DF2 single points on 2 structures in the DFT code, with a search for lower electronic states (123 atoms): 181 s on 16 vCPUs (AMD EPYC).", "RPBE single points on 2 structures in the DFT code, with a search for lower electronic states (123 atoms): 106 s on 16 vCPUs (AMD EPYC).", "HSE06-D3(BJ) single points on 2 structures in the DFT code, with a search for lower electronic states (123 atoms): 43 s on one H200.", "ωB97M-V single points on 2 structures in the DFT code, with a search for lower electronic states (123 atoms): 100 s on one H200.", "r²SCAN+rVV10 force constants by finite differences in the DFT code, 3 runs (108 to 123 atoms): 457 to 1,270 s each on 16 vCPUs (AMD EPYC, Intel Xeon).", "r²SCAN+rVV10 force constants by finite differences in the DFT code (15 atoms): 125 s on 8 vCPUs (AMD EPYC).", "search for low forms with the learned potential PET-MAD and D3(BJ), 3 runs (111 to 123 atoms): 1,664 to 2,181 s each on 16 vCPUs (AMD EPYC, Intel Xeon).", "search for low forms with the learned potential PET-MAD and D3(BJ), 2 runs (108 to 111 atoms): 1,807 to 2,414 s each on 32 vCPUs (AMD EPYC).", "HSE06-D3(BJ) single point, with a search for lower electronic states (123 atoms): 22 s on one H100.", "r²SCAN+rVV10 relaxation of a molecule in the DFT code, with the learned potential OrbMol-v2 choosing the steps (15 atoms): 28 s on 16 vCPUs (AMD EPYC).", "HSE06-D3(BJ) single point of a molecule in the DFT code, with a search for lower electronic states (15 atoms): 13 s on one H200.", "ωB97M-V single point of a molecule in the DFT code, with a search for lower electronic states (15 atoms): 21 s on one H200."]}